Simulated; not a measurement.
{"formula": "Ba4BiAsI2", "space_group": "P2/m", "property": "effective masses", "method": {"name": "r²SCAN+rVV10 without spin–orbit coupling or phonons, as the bare bands' conductivity masses, averaged over each edge's carriers at 300 K", "program": "The DFT code and BoltzTraP2 26.3.1", "known_error": "Without spin–orbit coupling, masses in compounds of Tl, Pb, Bi, Po or At can be far off, and in our tests on two lead chalcogenides were about four times the measured ones or more."}, "notes": ["A carrier's mass is the harmonic mean over directions.", "The distance to the next band is the least at one k-point, among the states within 0.1 eV of the edge.", "Spin–orbit coupling on its heavy atoms can change the masses markedly.", "Values are capped at 50 mₑ. A heavier mass is only rough, and the interpolation's noise can make it far too light.", "The remaining notes are on the crystal's structure and ground state.", "The ground state's two gaps alone don't show whether spin–orbit coupling has inverted the bands.", "Without spin–orbit coupling, the gap in r²SCAN+rVV10 of a compound of Pb, Bi or Po can be far wider than the real one, as it is in PbTe and Bi₂Te₃.", "With spin–orbit coupling a gap in r²SCAN+rVV10 is usually too narrow, unless the bands are inverted, so it needn't be nearer the real one than the gap without."], "structure": {"cell": {"a": 8.599, "b": 4.952, "c": 8.703, "beta": 109.23}, "sites": [["Ba", "2m", 0.2737, 0, 0.7894], ["Ba", "2n", 0.251, 0.5, 0.2159], ["Bi", "1a", 0, 0, 0], ["As", "1e", 0.5, 0.5, 0], ["I", "1f", 0, 0.5, 0.5], ["I", "1g", 0.5, 0, 0.5]], "relaxed_in": "r²SCAN+rVV10", "starting_structure": "a calculated one from the Alexandria database"}, "values": {"electron_mass_mₑ": 0.43, "electron_masses_by_direction_mₑ": {"at 9° from [101]": 0.4, "along b": 0.41, "at 10° from [10−1]": 0.48}, "electron_density_of_states_mass_mₑ": 0.86, "effective_density_of_conduction_states_at_300_K_per_cm3": 2e+19, "conduction_bottom_at": "Γ", "distance_to_the_next_conduction_band_eV": 0.0, "hole_mass_mₑ": 1.1, "hole_masses_by_direction_mₑ": {"along b": 0.45, "along [101]": 2.2, "at 2° from [10−1]": "over 50"}, "hole_density_of_states_mass_mₑ": 2.2, "effective_density_of_valence_states_at_300_K_per_cm3": 7.9e+19, "valence_top_at": "Γ", "distance_to_the_next_valence_band_eV": 0.18}, "ground_state": {"method": "r²SCAN+rVV10", "program": "dft", "energy_above_hull_meV_per_atom": 11, "magnetic_order": "none"}, "notes_on_the_results": {"notes": ["Holes, whose edge lies at Γ: 0.45 mₑ along b, 2.18 along [101] and 62 at 2° from [10−1], with a harmonic mean of 1.12. Their density-of-states mass, with all bands and valleys, is 2.16 mₑ. At the edge's own wavevector, the next band lies 0.27 eV lower. Among the states within 0.1 eV of the edge, that vertical distance falls to about 0.18 eV."]}, "run_times": {"this_property": ["r²SCAN+rVV10 single point with band energies, 6 runs (8 atoms, 60 k-points): from 16 s (bands at 261 k-points) to 27 s (bands at 320 k-points) on 16 vCPUs (Intel Xeon), summing to 2.3 min.", "BoltzTraP2, band interpolation and Boltzmann transport (8 atoms, 5 bands, 795 irreducible k-points): 24 s on 4 vCPUs (AMD EPYC).", "Together these used 38 vCPU-minutes."]}}